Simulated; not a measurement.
{"formula": "Sr2NiHfO6", "space_group": "Fm-3m", "property": "spin–orbit splittings at the band edges", "method": {"name": "r²SCAN with spin–orbit coupling", "program": "dft", "known_error": "In our tests on 11 semiconductors with no atom heavier than tellurium, r²SCAN's split-off energies were typically 5% under the measured ones (in Carrier and Wei, arXiv:cond-mat/0403409), while its gaps are usually too narrow, and its spin splittings have had only one test against measurement (Sakano et al., arXiv:1205.3005)."}, "notes": ["The bands, and so the gap, were made self-consistent with spin–orbit coupling, with no atom moved.", "The crystal has an inversion, which with time reversal keeps every level twofold, so no band's spins are split.", "The remaining notes are on the crystal's structure and ground state.", "In a compound of low-spin Fe, Co or Ni without moments, the gap in r²SCAN+U can be too wide as well as too narrow."], "values": {"r²SCAN_gap_without_the_coupling_eV": 1.11, "r²SCAN_gap_with_the_coupling_eV": 1.11, "valence_top_at": "Γ", "conduction_bottom_at": "X", "valence_split_off_energy_eV": 0.019, "valence_spin_splitting_meV": 0, "valence_spin_splitting_coefficient_α_eV_Å": 0, "conduction_spin_splitting_meV": 0, "conduction_spin_splitting_coefficient_α_eV_Å": 0}, "structure": {"cell": {"a": 7.821}, "sites": [["Sr", "8c", 0.25, 0.25, 0.25], ["Ni", "4a", 0, 0, 0], ["Hf", "4b", 0.5, 0.5, 0.5], ["O", "24e", 0.2388, 0, 0]], "relaxed_in": "r²SCAN+U (U = 2.4 eV on Ni)", "starting_structure": "a calculated one from the Alexandria database"}, "ground_state": {"method": "r²SCAN+U", "program": "dft", "energy_above_hull_meV_per_atom": 64, "magnetic_order": "none"}, "notes_on_the_results": {"notes": ["Without the coupling, the valence edge at Γ is a threefold level. With it, the edge there is fourfold, counting spins, and a twofold level lies 19 meV lower, which is the split-off energy.", "Without the coupling, the conduction edge isn't a threefold level that lies clear of the other bands, so it gets no split-off energy."]}, "run_times": {"this_property": ["r²SCAN single point, 2 runs (10 atoms): 6 s (4×4×4 k-mesh) and 9 s (7×7×7 k-mesh) on 4 vCPUs (Intel Xeon).", "r²SCAN single point with band energies, 2 runs (10 atoms, 4×4×4 k-mesh): 7 s (bands at 6 k-points) and 14 s (bands at 33 k-points) on 4 vCPUs (Intel Xeon).", "r²SCAN+SOC single point with band energies (10 atoms, 4×4×4 k-mesh, with a search for the band edges over many further k-points): 5 s on 16 vCPUs (AMD EPYC).", "Together these used 3.7 vCPU-minutes."]}}